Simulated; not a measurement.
{"formula": "PtBi2S", "space_group": "R-3m", "property": "band gap", "method": {"name": "HSE06, without phonons or spin–orbit coupling, but for the values that name the coupling", "program": "dft", "known_error": "In our tests HSE06 closed several narrow gaps, of up to 0.3 eV, and an optical one of 0.75 eV. A zero can also be false where the real crystal has a lower symmetry."}, "notes": ["The calculation keeps the crystal's symmetry, so it could miss a gap that needs orbitals or charges to order, or atoms to pair."], "values": {"band_gap_eV": 0.0, "band_gap_with_spin_orbit_eV": 0.0}, "structure": {"cell": {"a": 3.909, "c": 21.789}, "sites": [["Pt", "3a", 0, 0, 0], ["Bi", "6c", 0, 0, 0.256], ["S", "3b", 0, 0, 0.5]], "relaxed_in": "r²SCAN", "starting_structure": "a calculated one from the Alexandria database"}, "ground_state": {"method": "r²SCAN", "program": "dft", "energy_above_hull_meV_per_atom": 134, "band_gap_eV": 0.0, "band_gap_with_spin_orbit_eV": 0.0, "magnetic_order": "none"}, "notes_on_the_results": {"notes": ["When HSE06 is made self-consistent with spin–orbit coupling, there is still no gap."]}, "run_times": {"this_property": ["HSE06 single point with band energies (4 atoms, 196 k-points, bands at 6 k-points): 18 s on 16 vCPUs (Intel Xeon).", "HSE06 single point (4 atoms, 196 k-points): 18 s on 16 vCPUs (Intel Xeon).", "r²SCAN+SOC single point with band energies (4 atoms, 338 k-points, with a search for the band edges over many further k-points): 4 s on 16 vCPUs (AMD EPYC).", "HSE06+SOC single point with band energies (4 atoms, 196 k-points, bands at 2 k-points): 1.9 min on 16 vCPUs (AMD EPYC).", "Together these used 42 vCPU-minutes."]}}